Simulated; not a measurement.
{"formula": "SrO2", "space_group": "I4/mmm", "property": "relaxed structure and formation energy", "method": {"name": "r²SCAN", "program": "dft", "known_error": "On oxides and halides in our tests, it missed measured formation enthalpies by 0.07 eV per atom and volumes by 1% on average. Its competing phases and elements may have used one too. Put on one zero, their energies agreed within 0.13 meV per atom in nine of ten, but about one magnetic run in fifty ended in another state."}, "notes": ["A learned potential took the relaxation's first steps, and DFT finished it. No distortion of lower symmetry was looked for, except any that an order of spins or orbitals brings, so the crystal may be unstable against one.", "The hull is built from a list of measured and predicted phases of these elements, in the same method. Most of those were relaxed by a learned potential and then loosely by DFT, which in a few left the potential's cell as it was.", "The formation energy is relative to fcc Sr (ferromagnetic in r²SCAN, unlike the real metal; the moments lower that metal by about 8 meV per Sr atom) and O₂ molecules.", "A real form can lie above another if it is made at high pressure or temperature. DFT can also misrank two forms, as r²SCAN puts rutile above anatase, and hcp Co above bcc.", "The gap in r²SCAN is typically 20 to 30% too narrow, by our tests."], "structure": {"cell": {"a": 3.538, "c": 6.675}, "sites": [["Sr", "2a", 0, 0, 0], ["O", "4e", 0, 0, 0.3885]], "relaxed_in": "r²SCAN", "before_relaxation": {"source": "a measured one from the Crystallography Open Database", "space_group": "I4/mmm", "cell": {"a": 3.55, "c": 6.55}, "sites": [["Sr", "2a", 0, 0, 0], ["O", "4e", 0, 0, 0.397]]}}, "values": {"formation_energy_eV_per_atom": -2.088, "energy_above_hull_meV_per_atom": 9, "cohesive_energy_eV_per_atom": 4.58, "band_gap_eV": 3.48, "gap_is_direct": true, "least_direct_gap_eV": 3.48, "density_g_per_cm3": 4.76, "volume_Å3_per_atom": 13.92, "magnetic_order": "none", "dimensions_of_bonding": 3, "is_polar": false, "nearest_neighbours_Å": {"O–O": 1.49, "Sr–O": 2.59}, "neighbours": {"Sr": "10 O (2 at 2.59 and 8 at 2.61 Å)", "O": "1 O at 1.49 Å and 5 Sr (1 at 2.59 and 4 at 2.61 Å)"}, "shortest_distances_of_other_pairs_Å": {"Sr–Sr": 3.54}, "lowest_mixture_of_other_formulas": [{"formula": "SrO", "space_group": "Fm-3m", "share_of_atoms": 0.667, "formation_energy_eV_per_atom": -2.976, "structure_is_from": "the Materials Project"}, {"formula": "O2", "space_group": "C2/m", "share_of_atoms": 0.333, "formation_energy_eV_per_atom": -0.028, "structure_is_from": "the Materials Project"}], "energy_above_that_mixture_meV_per_atom": -95}, "measured": ["Measured at an unlisted temperature: a = 3.550 Å and c = 6.550 Å (Zeitschrift für Kristallographie 92, 344, 1935; COD 1010114). Cells that old were often given in kX units, and so may be 0.2% too short. The relaxed volume is 1.2% larger. In the measured cell, the relaxed fractional coordinates put every atom within 0.06 Å of its measured place. One O atom's nearest O in the measured crystal lies at 1.35 Å, and in the relaxed one those two lie 1.49 Å apart. Either the calculation or the measurement may be at fault, since published coordinates are often much less sure than the cell.", "The measured enthalpy of formation is −2.189 eV per atom, at room temperature, taken here to be of the form with space group I4/mmm (quoted by Friedrich et al., arXiv:1811.08952, 2018).", "The measured highest Raman-active phonon that isn't an LO mode is 865 cm⁻¹, by Raman scattering (de Waal et al., Journal of Raman Spectroscopy, 1998).", "A measured enthalpy of formation is usually for about 298 K, and from the elements in their standard states. It includes zero-point motion and the heat that the compound and its elements take up from 0 K, which a calculated formation energy leaves out.", "Measured: density 4.78 g/cm³ (tetragonal, 298 K).", "Measured: density 4.78 g/cm³.", "Measured: formation enthalpy -631.4 kJ/mol (298 K).", "Measured: formation enthalpy -156.4 kcal/mol (single crystal, 298 K).", "Measured: formation enthalpy -151.71 kcal/mol, or -2.1929 eV/atom.", "Measured: volume 13.76 Å³/atom (diffraction)."], "notes_on_the_results": {"notes": ["Through its 10 O, Sr shares faces with 4 Sr, and edges with 12 Sr.", "The crystal lies 9 meV per atom above another structure of this formula, one from OQMD in space group C2/c. That structure has a formation energy of −2.097 eV per atom and 14.6 Å³ per atom, and is listed with 6 atoms in its primitive cell. On its own mesh of k-points, that structure's gap is 3.7 eV in r²SCAN.", "The relaxed crystal is itself among the listed phases, one from the Materials Project, and the Materials Project or the COD lists a sample in its space group.", "No moments survive from a start with parallel spins.", "The band gap is direct, at the zone-boundary point k = (0, 0, 1). Here k is in the reciprocal axes of the conventional cell."]}, "run_times": {"relaxation_and_ground_state": ["r²SCAN single point, 2 runs (3 atoms): 4 s (200 k-points, spin-polarised) and 4 s (864 k-points) on 4 vCPUs (Intel Xeon 6975P-C).", "r²SCAN relaxation (3 atoms, 200 k-points, 6 steps): 3 s on 4 vCPUs (AMD EPYC 9R45).", "r²SCAN single point with band energies, 2 runs (3 atoms, 200 k-points): 4 s (bands at 10 k-points) and 5 s (bands at 114 k-points) on 4 vCPUs (AMD EPYC).", "Together these used 80 vCPU-seconds."]}}